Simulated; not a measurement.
{"formula": "Sc2ZrRu3", "space_group": "P4/mmm", "property": "Mössbauer parameters", "of": {"nucleus": "99Ru"}, "method": {"name": "r²SCAN", "program": "dft", "known_error": "In our tests its isomer shifts missed 11 measured ones by 0.06 mm/s on average, of a range of 1.9."}, "notes": ["The parameters are for atoms at rest. Velocities are for the γ ray of 89.4 keV. The coupling is eQVzz, for the excited level's tabulated quadrupole moment Q of +231 mb (Stone, IAEA, INDC(NDS)-0833, 2021). A site's number counts its element's sites in the structure's order.", "The isomer shift is against Ru metal, from the density at the nucleus by a straight line that is fitted to the measured shifts of 11 sites. Four of those are complex ions, which we calculated in salts of our own choice. We haven't compared this nucleus's calculated couplings with measured ones."], "caution": "Some of these results are doubtful; see the notes after them.", "structure": {"cell": {"a": 3.218, "c": 9.635}, "sites": [["Sc", "2g", 0, 0, 0.3369], ["Zr", "1a", 0, 0, 0], ["Ru", "1d", 0.5, 0.5, 0.5], ["Ru", "2h", 0.5, 0.5, 0.1647]], "relaxed_in": "r²SCAN", "starting_structure": "a calculated one from the Alexandria database"}, "values": {"sites": {"Ru1": {"isomer_shift_mm_per_s": -0.13, "quadrupole_coupling_mm_per_s": -0.06, "Vzz_1e21_V_per_m2": -0.75, "asymmetry": 0, "Vzz_axis": "along c"}, "Ru2": {"isomer_shift_mm_per_s": -0.08, "quadrupole_coupling_mm_per_s": 0.03}}, "mean_isomer_shift_mm_per_s": -0.1}, "ground_state": {"method": "r²SCAN", "program": "dft", "energy_above_hull_meV_per_atom": 6, "magnetic_order": "none"}, "notes_on_the_results": {"notes": ["At Ru1, a coarser mesh of k-points changes the quadrupole coupling by 0.01 mm/s.", "At Ru2, a coarser mesh of k-points changes the quadrupole coupling by 0.01 mm/s.", "So its gradient, in 10²¹ V/m², isn't given as a value: Vzz = +0.37 along c and η = 0.", "By Löwdin's projections, Ru1's d orbitals hold 7.62 electrons, and dxy + dx²−y² − (dxz + dyz)/2 − dz² is 0.00, with z along the axis of Vzz; Ru2's d orbitals hold 7.52 electrons, and dxy + dx²−y² − (dxz + dyz)/2 − dz² is 0.00, with z along the axis of Vzz. These counts move charge from anions to cations, so they compare only between sites with like neighbours, and to about 0.03 electron. A positive imbalance makes Vzz more positive, but uneven p orbitals, which aren't counted, often outweigh it.", "The remaining notes are on the crystal's structure and ground state.", "Another structure of this formula, one built by analogy with a form of PaSc₂Ru₃, in space group P-3m1, lies 6 meV per atom below the crystal."]}, "run_times": {"this_property": ["r²SCAN single point with electric field gradients (6 atoms, 3,888 k-points): 9 s on 16 vCPUs (Intel Xeon).", "r²SCAN single point with electric field gradients (6 atoms, 1,960 k-points): 18 s on 4 vCPUs (Intel Xeon).", "r²SCAN single point (6 atoms, 864 k-points): 12 s on 4 vCPUs (Intel Xeon).", "Together these used 4.4 vCPU-minutes."]}}